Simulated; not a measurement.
{"series": "one dangling bond's passivants (at H116, a dangling bond on Si, backed by two Si and one O) in a stack of Al-doped HfO₂/SiO₂ on Si(001), by the passivant", "what_changes": "the passivant", "about": "These values are gathered from the members' own records, and the series may have further members that aren't given here. A pair of members is compared in the methods that have both. The methods disagree on it if two put it in opposite orders, each by more than any stated margin, and it's otherwise too close to tell if one is within that margin. Signs are counted likewise. A percentage is null where the mean size is within the margin. Agreement between methods doesn't show that they're right.", "quantities": [{"quantity": "the binding energy against the free atoms or radicals, in eV, with the Fermi level at mid-gap in Si", "methods_and_checks": ["Plane-wave PAW DFT, with waves that fade out about a cutoff of 510 eV and end at 561, the one k-point (¼, ¼, ¼) and 0.01 eV of Gaussian smearing. The meta-GGA r²SCAN and the screened hybrid HSE06 each relaxed all the atoms, at a fixed lattice. The learned potential PET-MAD proposed the forms. Each defect is in its lowest held charge, and a group such as OH is whole unless a note says otherwise. A layer's band edges are calculated apart, in the same functional on a k-mesh, and lined up by the potential at its inner atoms. They are the bulk material's, and lack a thin layer's confinement, though a monolayer's are those of the lone sheet. A crystal's have r²SCAN's shift from spin–orbit coupling, which nothing else has, and a glass's lie in the tails of its bands. Against 10 measured activation energies of H₂'s reaction with dangling bonds and of the H's loss, with zero-point terms, HSE06 was 0.35 eV off on average (16% of their size). That missed our marks, but beat predicting no change between like cases. The others' mean misses were: HISS 0.36 eV (17%), r²SCAN 0.39 eV (18%). At the Si and Ge of a channel, its barriers counted from H₂ in the gas were on average 0.33 eV too low (21%), and its energies to free an H atom 0.48 eV too high (18%). Some of the measured barriers count from H₂ dissolved in the oxide, which could move that first error by 0.1 eV (6%) either way. Those are all in Si, SiGe, SiC or SiO₂, and no other material's, passivant's or step's energy was checked. r²SCAN's anharmonic X–H stretches were on average 2.6% from 12 measured ones, some of them on free surfaces. That failed our check, as it did no better between like cases than predicting no change. Against 10 measured levels of dangling bonds at Si and SiC under SiO₂, HSE06 was 0.58 eV off on average (28% of the gap). That failed our check, as it did no better between like cases than predicting no change. On Si its +1/0 levels were on average 0.31 eV too low (28%), and its 0/−1 levels 0.13 eV too high (12%). On SiC those of a C adatom over a second-layer C, which may not be the measured centre, were 2.01 eV too high (62%). Against 46 measured levels of main-group defects in bulk crystals, placed in the middle of such stacks' channels, HSE06 gave a value for 43, and was 0.13 eV off on average (7% of the gap). That missed our marks, but beat predicting no change between like cases. Against 24 measured levels of transition metals placed likewise, HSE06 was 0.18 eV off on average (13% of the gap). That passed our check. Against 9 measured levels in insulators, which are less surely assigned, HSE06 gave a value for 7, and was 0.54 eV off on average (8% of the insulator's calculated gap), mostly too low. That missed our marks, but beat predicting no change between like cases. Against 36 measured valence offsets at insulators, HSE06 was 0.73 eV off on average (36% of their size), mostly too low. That missed our marks, but beat predicting no change between like cases. HSE06's isotropic hyperfine couplings were a median of 22% from 9 measured ones. That missed our marks, but beat predicting no change between like cases."], "members": [{"member": "F", "note": "The stack was built round an H atom at this site, so a larger passivant may have less room than one that was there as the insulator grew.", "HSE06": 6.23, "HISS": 6.35, "r²SCAN": 6.36}, {"member": "H", "HSE06": 3.65, "HISS": 3.71, "r²SCAN": 3.66}], "agreement": {"margin": 0.05, "all methods": {"on_each_member's_sign": {"agree": 2, "disagree": 0}, "on_each_pair's_order": {"agree": 1, "disagree": 0}}, "HISS against HSE06": {"on_each_member's_sign": {"agree": 2, "disagree": 0}, "on_each_pair's_order": {"agree": 1, "disagree": 0}, "mean_difference": 0.09, "mean_absolute_difference_as_percent_of_the_mean_size": 1.8, "mean_absolute_difference_in_changes_between_members_as_percent_of_their_mean_size": 2.3}, "r²SCAN against HSE06": {"on_each_member's_sign": {"agree": 2, "disagree": 0}, "on_each_pair's_order": {"agree": 1, "disagree": 0}, "mean_difference": 0.07, "mean_absolute_difference_as_percent_of_the_mean_size": 1.4, "mean_absolute_difference_in_changes_between_members_as_percent_of_their_mean_size": 4.7}}}, {"quantity": "the energy that passivation takes up, in eV, with atoms exchanged with their elements and the Fermi level at mid-gap in Si", "methods_and_checks": ["Plane-wave PAW DFT, with waves that fade out about a cutoff of 510 eV and end at 561, the one k-point (¼, ¼, ¼) and 0.01 eV of Gaussian smearing. The meta-GGA r²SCAN and the screened hybrid HSE06 each relaxed all the atoms, at a fixed lattice. The learned potential PET-MAD proposed the forms. Each defect is in its lowest held charge, and a group such as OH is whole unless a note says otherwise. A layer's band edges are calculated apart, in the same functional on a k-mesh, and lined up by the potential at its inner atoms. They are the bulk material's, and lack a thin layer's confinement, though a monolayer's are those of the lone sheet. A crystal's have r²SCAN's shift from spin–orbit coupling, which nothing else has, and a glass's lie in the tails of its bands. Against 10 measured activation energies of H₂'s reaction with dangling bonds and of the H's loss, with zero-point terms, HSE06 was 0.35 eV off on average (16% of their size). That missed our marks, but beat predicting no change between like cases. The others' mean misses were: HISS 0.36 eV (17%), r²SCAN 0.39 eV (18%). At the Si and Ge of a channel, its barriers counted from H₂ in the gas were on average 0.33 eV too low (21%), and its energies to free an H atom 0.48 eV too high (18%). Some of the measured barriers count from H₂ dissolved in the oxide, which could move that first error by 0.1 eV (6%) either way. Those are all in Si, SiGe, SiC or SiO₂, and no other material's, passivant's or step's energy was checked. r²SCAN's anharmonic X–H stretches were on average 2.6% from 12 measured ones, some of them on free surfaces. That failed our check, as it did no better between like cases than predicting no change. Against 10 measured levels of dangling bonds at Si and SiC under SiO₂, HSE06 was 0.58 eV off on average (28% of the gap). That failed our check, as it did no better between like cases than predicting no change. On Si its +1/0 levels were on average 0.31 eV too low (28%), and its 0/−1 levels 0.13 eV too high (12%). On SiC those of a C adatom over a second-layer C, which may not be the measured centre, were 2.01 eV too high (62%). Against 46 measured levels of main-group defects in bulk crystals, placed in the middle of such stacks' channels, HSE06 gave a value for 43, and was 0.13 eV off on average (7% of the gap). That missed our marks, but beat predicting no change between like cases. Against 24 measured levels of transition metals placed likewise, HSE06 was 0.18 eV off on average (13% of the gap). That passed our check. Against 9 measured levels in insulators, which are less surely assigned, HSE06 gave a value for 7, and was 0.54 eV off on average (8% of the insulator's calculated gap), mostly too low. That missed our marks, but beat predicting no change between like cases. Against 36 measured valence offsets at insulators, HSE06 was 0.73 eV off on average (36% of their size), mostly too low. That missed our marks, but beat predicting no change between like cases. HSE06's isotropic hyperfine couplings were a median of 22% from 9 measured ones. That missed our marks, but beat predicting no change between like cases."], "members": [{"member": "F", "note": "The stack was built round an H atom at this site, so a larger passivant may have less room than one that was there as the insulator grew.", "HSE06": -5.45, "HISS": -5.7, "r²SCAN": -5.5}, {"member": "H", "HSE06": -1.38, "HISS": -1.45, "r²SCAN": -1.33}], "agreement": {"margin": 0.05, "all methods": {"on_each_member's_sign": {"agree": 2, "disagree": 0}, "on_each_pair's_order": {"agree": 1, "disagree": 0}}, "HISS against HSE06": {"on_each_member's_sign": {"agree": 2, "disagree": 0}, "on_each_pair's_order": {"agree": 1, "disagree": 0}, "mean_difference": -0.16, "mean_absolute_difference_as_percent_of_the_mean_size": 4.7, "mean_absolute_difference_in_changes_between_members_as_percent_of_their_mean_size": 4.4}, "r²SCAN against HSE06": {"on_each_member's_sign": {"agree": 2, "disagree": 0}, "on_each_pair's_order": {"agree": 1, "disagree": 0}, "mean_difference": 0.0, "mean_absolute_difference_as_percent_of_the_mean_size": 1.5, "mean_absolute_difference_in_changes_between_members_as_percent_of_their_mean_size": 2.5}}}]}